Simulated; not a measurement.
{"property": "core-level binding energies and their shifts (XPS)", "surface": "bare NiSi(010), in the setting Pnma, whose b is the shortest axis", "species": "AcOH (acetic acid), after a reaction on the surface. It is split into C2H3O (bonded to the surface's Ni and Si) and OH (bonded to the surface's Si). Within the adsorbate 1 C–O bond opened.", "structure_from": "r²SCAN+rVV10 in our DFT code relaxed it, after a search with a learned potential. That search was for the whole adsorbate and met this product on the way, so other products may lie lower, and the barrier to it wasn't calculated. In that functional it lies at -2.81 eV from the clean slab and the free adsorbate.", "series": ["Core levels of the products of the adsorption of the carboxylic acids, RCOOH, on bare NiSi(010), in the setting Pnma, whose b is the shortest axis, changing the group R", "Core levels of the products of the adsorption of AcOH on bare silicides and aluminides, changing the compound"], "slab": "The slab was cut from the bulk crystal, with 5 atomic layers. The lowest 2 are held at the bulk's places. Here its cell has 40 Ni, 40 Si, 2 C, 2 O and 4 H in all, on 1.13 nm², which makes 0.89 of the added species per nm². This five-layer slab takes a (1×2) distortion of up to 0.5 Å, which is calculated and not a measured one, and an adsorbate can change it. The clean face is metastable, as a rearranged form of a slab of 80 atoms lies about 0.1 eV lower in r²SCAN+rVV10.", "definition": "A binding energy is the energy that takes one electron out of that atom's core shell, with the other electrons relaxed and the nuclei held, as in the main line of an X-ray photoelectron spectrum (XPS). It counts from the Fermi level. For a shift from a gas, the clean face's work function is added. A shift is this line less the other, so that a positive one is a higher binding energy. Its initial-state part is the change in the depth of the shell's Kohn–Sham level without a hole, and its final-state part is the rest, which is negative where the hole is better screened. Satellites, multiplets and vibrations are left out.", "method": "Plane-wave PAW DFT in VASP 6.6.1, in r²SCAN, RPBE and PBEsol, all on that one structure, with a cutoff of 450 eV, real-space projectors, Gaussian smearing of 0.15 eV, a shifted 3×3 mesh, and the Coulomb kernel cut off across the vacuum. The PAW files are Ni, Si_GW, C, O and H. Each energy is the difference of two self-consistent total energies, with and without the hole (ΔSCF). The hole is spherical and has no spin, and the rest of the core is frozen. The runs have no spin. The electron goes to the Fermi level. Our own classical correction, for a charge and its mirror image with the calculated dipole, takes out the repulsion of the hole's periodic images. Charges are Bader's, from critic2, and count the hole's own. They're only a rough guide to a shift, since a hole makes its atom's basin swell, and the border between two atoms of one element moves easily. So a species' gain of Bader electrons overstates what the hole draws from the slab, most of all where its atom is bonded to the surface. A bond here is a distance within about 0.4 Å of the sum of two covalent radii.", "scale": "The calculation gives only differences, so each functional is made to match one measured line of each element, which no shift depends on: O 1s at 539.9 eV in H2O gas (as given by Ozaki et al., 2016); C 1s at 290.84 eV in CH4 gas (as given by Wang and Chong, 2025); Ni 2p3/2 at 852.8 eV from the Fermi level in NiAl (as given by Hsu et al., 1988); Si 2p3/2 at 107.1 eV in SiH4 gas (our estimate from the 107.3 eV that Ozaki et al., 2016 give for Si 2p, which we take for the doublet's centre).", "known_errors": "Our lab check was on faces of metals, clean and with atoms or small molecules. r²SCAN missed 19 measured shifts of the substrate's own top atoms by 0.07 eV on average, or 20% of their mean size (RPBE by 0.06 eV and PBEsol by 0.06 eV), and by 0.1 at most, and had the right sign in 15 of the 15 of 0.2 eV or more. It missed 34 binding energies by 0.20 eV on average, or 0.05% (RPBE by 0.26 eV and PBEsol by 0.27 eV), and by 0.7 at most. In a change of those from one species or surface to another it missed by 0.29 eV, or 23% of the changes' mean size. That met our own marks. It had no case like this one, with such a species on this sort of substrate, so these values' errors may be larger. The scale of Ni is set in a metallic crystal, and carries over to other materials less well. On such scales r²SCAN's binding energies of gases were off from measurements by -0.1 to +0.1 eV for Sn, -1.2 to -0.3 eV for Ti, -1.1 to -0.3 eV for Cr, +0.3 to +0.4 eV for Fe and +0.2 to +0.9 eV for Co (at most 0.3%), and no other element was tested. A distance between such a line and another element's has that error too, and shifts between like compounds should be surer. On the molecules by which we chose the PAW files, r²SCAN's shifts differed on average from those of all-electron PySCF, whose whole core relaxes, by 0.03 eV for O (2%; 8 molecules; 0.05 eV in the final-state part alone), 0.05 eV for C (1%; 10 molecules; 0.03 eV in the final-state part alone), 0.08 eV for Ni (8%; 3 molecules; 0.23 eV in the final-state part alone) and 0.18 eV for Si (7%; 6 molecules; 0.11 eV in the final-state part alone). In tests on Al, Cu or Ru, a line moved by 0.02 eV on average and 0.07 at most with the holes twice as far apart, at the same coverage (6 holes, in PBEsol); by 0.01 eV on average and 0.02 at most with a finer k-mesh (6 holes, in PBEsol); by 0.04 eV on average and 0.14 at most with a cutoff of 600 eV and exact projectors (6 holes, in r²SCAN). At the top of a tall species the holes' distance moved one by 0.11 eV. No thicker slab of a metal was tested. No shift of a surface species from a free molecule was checked against measurements, and such a one also has the error of the face's vacuum level. The lines are for this coverage, and include the field of the species in the other cells. In three PBEsol tests outside metals, a quarter of the coverage moved a line by 0.14 to 0.37 eV, or 14 to 27% of the species' change to the vacuum level. A line also depends on its structure: bonds 0.02 Å shorter moved one molecule's Hf 4f by 0.22 eV.", "substrate": {"about": "Its own lines are of a hole in a supercell of 96 atoms of the bulk crystal, at the slab's calculated lattice. The scales' crystals have lattices of their own, so even a pure metal's line can differ a little from the one that sets its scale.", "binding_energy_eV": {"Ni 2p3/2": {"r²SCAN": 853.74, "RPBE": 853.68, "PBEsol": 853.66}, "Si 2p3/2": {"r²SCAN": 99.57, "RPBE": 99.68, "PBEsol": 99.77}}, "clean_face's_work_function_eV": {"r²SCAN": 4.72, "RPBE": 4.54, "PBEsol": 4.73}, "work_function_with_the_species_in_r²SCAN_eV": 4.75}, "lines": [{"line": "O 1s", "atom": "O1", "which_is": "O in C2H3O, bonded to C, and to Si of the surface", "atoms_like_it_with_itself": 1, "bond_lengths_ang": {"C": [1.37], "surface Si": [1.68]}, "height_over_the_clean_face's_outermost_heavy_atom_ang": 1.4, "binding_energy_eV": {"r²SCAN": 531.29, "RPBE": 531.28, "PBEsol": 531.45}, "shifts": [{"from": "free AcOH's O bonded to C", "eV": {"RPBE": -2.27, "PBEsol": -2.08}, "initial-state_part_in_r²SCAN_eV": 1.49, "final-state_part_in_r²SCAN_eV": -3.67}], "in_r²SCAN": {"bader_charge_without_and_with_the_hole_e": [-1.38, -0.85], "species'_gain_of_bader_electrons_with_the_hole": 0.68, "correction_for_the_hole's_images_already_included_eV": 0.0}}, {"line": "C 1s", "atom": "C2", "which_is": "C in C2H3O, bonded to O and C, and to Si and Ni of the surface", "atoms_like_it_with_itself": 1, "bond_lengths_ang": {"O": [1.37], "C": [1.5], "surface Si": [1.86], "surface Ni": [2.21]}, "height_over_the_clean_face's_outermost_heavy_atom_ang": 1.4, "binding_energy_eV": {"r²SCAN": 284.34, "RPBE": 284.37, "PBEsol": 284.58}, "shifts": [{"from": "free AcOH's C bonded to 2 O and C", "eV": {"r²SCAN": -6.2, "RPBE": -6.06, "PBEsol": -5.86}, "initial-state_part_in_r²SCAN_eV": -1.14, "final-state_part_in_r²SCAN_eV": -5.06}], "in_r²SCAN": {"bader_charge_without_and_with_the_hole_e": [-0.2, -0.81], "species'_gain_of_bader_electrons_with_the_hole": 0.96, "correction_for_the_hole's_images_already_included_eV": 0.0}}, {"line": "O 1s", "atom": "O3", "which_is": "O in OH, bonded to H, and to Si of the surface", "atoms_like_it_with_itself": 1, "bond_lengths_ang": {"H": [0.96], "surface Si": [1.65]}, "height_over_the_clean_face's_outermost_heavy_atom_ang": 1.7, "binding_energy_eV": {"r²SCAN": 531.36, "RPBE": 531.33, "PBEsol": 531.38}, "shifts": [{"from": "free AcOH's O bonded to H and C", "eV": {"r²SCAN": -4.06, "RPBE": -4.15, "PBEsol": -4.03}, "initial-state_part_in_r²SCAN_eV": -0.85, "final-state_part_in_r²SCAN_eV": -3.21}], "in_r²SCAN": {"bader_charge_without_and_with_the_hole_e": [-1.47, -0.97], "species'_gain_of_bader_electrons_with_the_hole": 0.37, "correction_for_the_hole's_images_already_included_eV": -0.01}}, {"line": "C 1s", "atom": "C4", "which_is": "C in C2H3O, bonded to 3 H and C", "atoms_like_it_with_itself": 1, "bond_lengths_ang": {"H": [1.09, 1.09, 1.1], "C": [1.5]}, "height_over_the_clean_face's_outermost_heavy_atom_ang": 2.8, "binding_energy_eV": {"r²SCAN": 284.24, "RPBE": 284.31, "PBEsol": 284.28}, "shifts": [{"from": "free AcOH's C bonded to 3 H and C", "eV": {"r²SCAN": -2.62, "RPBE": -2.65, "PBEsol": -2.55}, "initial-state_part_in_r²SCAN_eV": -0.07, "final-state_part_in_r²SCAN_eV": -2.55}], "in_r²SCAN": {"bader_charge_without_and_with_the_hole_e": [-0.04, -1.1], "species'_gain_of_bader_electrons_with_the_hole": 0.59, "correction_for_the_hole's_images_already_included_eV": -0.09}}, {"line": "Ni 2p3/2", "atom": "Ni5", "which_is": "surface Ni bonded to 4 Si, and to C of the species", "atoms_like_it_with_itself": 1, "bond_lengths_ang": {"Si": [2.24, 2.24, 2.25, 2.29], "species C": [2.21]}, "height_over_the_clean_face's_outermost_heavy_atom_ang": 0.0, "binding_energy_eV": {"r²SCAN": 852.96, "RPBE": 852.92, "PBEsol": 852.91}, "shifts": [{"from": "the substrate's own line", "eV": {"r²SCAN": -0.78, "RPBE": -0.76, "PBEsol": -0.75}, "initial-state_part_in_r²SCAN_eV": -0.8, "final-state_part_in_r²SCAN_eV": 0.02}], "in_r²SCAN": {"bader_charge_without_and_with_the_hole_e": [-0.43, -0.06], "correction_for_the_hole's_images_already_included_eV": 0.0}}, {"line": "Si 2p3/2", "atom": "Si6", "which_is": "surface Si bonded to 4 Ni and Si, and to C of the species", "atoms_like_it_with_itself": 1, "bond_lengths_ang": {"Ni": [2.24, 2.3, 2.31, 2.5], "Si": [2.58], "species C": [1.86]}, "height_over_the_clean_face's_outermost_heavy_atom_ang": 0.1, "binding_energy_eV": {"r²SCAN": 98.97, "RPBE": 99.07, "PBEsol": 99.19}, "shifts": [{"from": "the substrate's own line", "eV": {"r²SCAN": -0.6, "RPBE": -0.6, "PBEsol": -0.58}, "initial-state_part_in_r²SCAN_eV": -0.63, "final-state_part_in_r²SCAN_eV": 0.03}], "in_r²SCAN": {"bader_charge_without_and_with_the_hole_e": [1.02, 0.18], "correction_for_the_hole's_images_already_included_eV": 0.0}}, {"line": "Si 2p3/2", "atom": "Si7", "which_is": "surface Si bonded to 4 Ni and Si, and to O of the species", "atoms_like_it_with_itself": 2, "bond_lengths_ang": {"Ni": [2.27, 2.31, 2.36, 2.41], "Si": [2.57], "species O": [1.65]}, "height_over_the_clean_face's_outermost_heavy_atom_ang": 0.1, "binding_energy_eV": {"r²SCAN": 99.74, "RPBE": 99.8, "PBEsol": 99.89}, "shifts": [{"from": "the substrate's own line", "eV": {"r²SCAN": 0.17, "RPBE": 0.13, "PBEsol": 0.12}, "initial-state_part_in_r²SCAN_eV": -0.09, "final-state_part_in_r²SCAN_eV": 0.26}], "in_r²SCAN": {"bader_charge_without_and_with_the_hole_e": [1.21, 0.52], "range_of_the_like_atoms'_initial-state_shifts_from_this_one_eV": [0.0, 0.07], "correction_for_the_hole's_images_already_included_eV": 0.0}}], "agreement_of_the_functionals": {"shifts_whose_sign_they_agree_on": 7, "shifts_whose_sign_they_disagree_on": 0, "their_mean_span": "0.12 eV, or 5% of the shifts' mean size"}, "clean_face's_top_atoms'_binding_energies_in_r²SCAN_eV": ["Si bonded to 4 Ni and Si, 0.0 Å deep: 98.99", "Ni bonded to 4 Si, 0.0 Å deep: 852.90", "Si bonded to 5 Ni, 0.0 Å deep: 99.49", "Ni bonded to 5 Si, 0.1 Å deep: 852.82", "Ni bonded to 6 Si, 1.4 Å deep: 853.49", "Si bonded to 6 Ni and Si, 1.7 Å deep: 99.35", "Ni bonded to 6 Si, 2.0 Å deep: 853.55"], "structure": {"about": "In Å, with z along the outward normal. The atoms with lines are numbered, and the rest of the species and the slab's nearest atoms follow.", "cell_ang": [[10.179, 0.0, 0.0], [0.0, 11.095, 0.0], [0.0, 0.0, 21.0]], "atoms": ["O1 0.00 0.00 0.00", "C2 0.79 1.12 0.01", "O3 4.85 -0.37 0.24", "C4 0.81 1.76 1.36", "Ni5 0.37 2.75 -1.41", "Si6 2.09 1.33 -1.31", "Si7 4.61 -0.94 -1.29", "H 1.21 1.05 2.09", "H -0.20 2.03 1.67", "H 1.44 2.65 1.36", "H 4.94 0.58 0.34", "Si -0.45 -0.87 -1.36", "Si 1.31 3.93 -3.07", "Si -1.14 2.12 -2.96", "Ni 2.88 -2.40 -1.51", "Si -0.33 4.93 -1.41", "Ni 3.04 -0.09 -2.84", "Ni 2.92 3.47 -1.57", "Ni 5.45 -3.07 -1.59", "Ni 5.57 0.54 -2.94", "Ni 0.49 0.55 -3.06", "Si 6.46 -1.61 -2.93", "Si 3.93 2.07 -2.96", "Ni -2.15 3.53 -1.49", "Ni 5.45 2.82 -1.48", "Si 7.17 1.43 -1.44", "Si 3.86 -3.55 -3.09", "Ni 0.40 2.61 -4.71", "Si 2.11 1.10 -4.66", "Si 4.61 -0.65 -4.66", "Si 1.36 -1.59 -2.96", "Ni 0.36 -3.03 -1.59", "Ni 8.13 -0.07 -2.87", "Ni 8.00 -2.35 -1.48"]}, "run_times": ["the ground state of a slab in VASP, in PBEsol and then RPBE and then r²SCAN (88 atoms): 1,436 s on 16 vCPUs (AMD EPYC).", "a core hole of a slab in VASP, in PBEsol and then RPBE and then r²SCAN, 7 runs (88 atoms): 1,090 to 3,438 s each on 16 vCPUs (AMD EPYC, Intel Xeon)."]}